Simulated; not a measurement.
{"formula": "TlSrFe2Br8", "space_group": "P1", "property": "magnetic ground state among collinear orders", "method": {"name": "r²SCAN+U+rVV10 (U = 2.5 eV on Fe)", "program": "dft", "known_error": "On oxides and halides with a U in our tests, it told rightly whether a magnet has a net moment or is an antiferromagnet in 158 of 184, missed measured ordered moments by 0.3 μB on average, and gave an order to 10 of 11 that really have none. Its competing phases and elements may have used any of our builds. Put on one zero, their energies agreed within 0.13 meV per atom in nine of ten, but about one magnetic run in fifty ended in another state."}, "notes": ["The moments are spins alone, and a site's is that within a sphere whose radius is about 0.4 of its atom's shortest bond.", "A label such as Fe2 counts that element's sites, in the structure's order.", "The values with spin–orbit coupling rest on a further run, with no atom moved and the spins started along c. All the others leave it out.", "In our tests on five chlorides and bromides, the gap in r²SCAN with a U was up to 1.5 eV too narrow.", "With a U, an order of the d orbitals can distort a crystal far more than it really does."], "caution": "Some of these results are doubtful; see the notes after them.", "values": {"magnetic_order": "antiferromagnetic", "kind_of_order_is_decided_in_this_method": null, "net_moment_μB_per_formula_unit": 0.0, "site_moments_μB": {"Fe2": [3.52, -3.52], "Fe1": [3.87, -3.87], "Br5": [0.04, -0.04], "Br2": [0.17, -0.17], "Br4": [0.12, -0.12], "Br6": [0.03, -0.03], "Br1": [0.12, -0.12], "Br7": [0.12, -0.12]}, "with_spin_orbit": {"sizes_of_spin_moments_μB": {"Fe": {"from": 3.52, "to": 3.87}, "Br": {"from": 0.03, "to": 0.17}}}, "without_it_on_the_same_k_points": {"sizes_of_spin_moments_μB": {"Fe": {"from": 3.52, "to": 3.87}, "Br": {"from": 0.03, "to": 0.17}}}, "list_of_orders": [{"order": "the ground state's order (spins opposed in none of the Fe1–Fe2 pairs at 5.67 Å, none at 6.21 Å and all at 6.48 Å)", "energy_meV_per_magnetic_atom": -2.3}, {"order": "spins opposed in none of the Fe1–Fe2 pairs at 5.67 Å, all at 6.21 Å and all at 6.48 Å", "energy_meV_per_magnetic_atom": -2.1}, {"order": "spins opposed in all of the Fe1–Fe2 pairs at 5.67 Å, none at 6.21 Å and all at 6.48 Å", "energy_meV_per_magnetic_atom": -1.6}, {"order": "spins opposed in all of the Fe1–Fe2 pairs at 5.67 Å, all at 6.21 Å and all at 6.48 Å", "energy_meV_per_magnetic_atom": -1.2}, {"order": "parallel spins", "energy_meV_per_magnetic_atom": 0}]}, "structure": {"cell": {"a": 6.628, "b": 6.787, "c": 10.048, "alpha": 89.99, "beta": 89.09, "gamma": 63.16}, "sites": [["Tl", "1a", 0, 0, 0], ["Sr", "1a", 0.8641, 0.1121, 0.4337], ["Fe", "1a", 0.1588, 0.4681, 0.7086], ["Fe", "1a", 0.5956, 0.7378, 0.1709], ["Br", "1a", 0.1703, 0.8035, 0.6543], ["Br", "1a", 0.1738, 0.4388, 0.9384], ["Br", "1a", 0.2658, 0.0622, 0.2714], ["Br", "1a", 0.4652, 0.152, 0.6158], ["Br", "1a", 0.5472, 0.8297, 0.939], ["Br", "1a", 0.5907, 0.3813, 0.2083], ["Br", "1a", 0.8168, 0.4847, 0.629], ["Br", "1a", 0.9416, 0.7084, 0.276]], "relaxed_in": "r²SCAN+U+rVV10 (U = 2.5 eV on Fe)", "starting_structure": "a calculated one from the Alexandria database"}, "ground_state": {"method": "r²SCAN+U+rVV10", "program": "dft", "energy_above_hull_meV_per_atom": 84}, "notes_on_the_results": {"notes": ["By their coarse meshes of k-points, the list's energies can be several meV off.", "The crystal's relaxation moved far from the starting structure.", "The crystal's relaxation began in space group P-3 with 12 atoms in the primitive cell, and didn't keep that symmetry.", "Spins are parallel out to 6.40 Å, and opposed in all of the Fe1–Fe2 pairs at 6.48 Å and in none of the Fe1–Fe1 pairs at 6.63 Å. The spins form (010) layers 1.6 to 4.4 Å apart, two up and two down.", "This is the lowest state found from 32 collinear starts. The list's distances and energies, per Fe, are from rougher runs with fewer k-points, on one structure close to the final one. With the two compared states relaxed and with the full k-points, this state lies 2.3 meV per Fe below parallel spins. The list leaves out further states.", "Parallel spins end 126 meV per Fe lower from a later start than from their first one, which may come from another structure, other moments or another filling of the orbitals.", "The electrons with a U may settle in several states, and this is the lowest that a search found in this cell. The orbitals with a U have less symmetry than the starting structure, and the atoms were free to follow."]}}